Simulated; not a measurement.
{"formula": "Np3CmO8", "space_group": "R-3m", "property": "magnetic ground state among collinear orders", "method": {"name": "r²SCAN", "program": "dft", "known_error": "On compounds of Ce, Yb and the actinides in our tests, it told rightly whether a magnet has a net moment or is an antiferromagnet in 29 of 41, and gave moments to 30 of 43 that have no magnetic order."}, "notes": ["The moments are spins alone, and a site's is that within a sphere whose radius is about 0.4 of its atom's shortest bond.", "A label such as Np1 counts that element's sites, in the structure's order.", "The values with spin–orbit coupling rest on a further run, with no atom moved and the spins started along c. All the others leave it out. A small change in an actinide's spin doesn't show that the coupling matters little.", "Nearly all the compounds of Cm from which the hull is built are copies of like elements' compounds, so a missing competing phase is likelier than usual.", "A partly filled 5f shell has several states in r²SCAN, and a calculation can end in one that is up to 0.1 eV per atom above the lowest, with another gap and another ranking of the magnetic orders.", "The moments on neptunium are the spins alone, without the orbital moment, which opposes the spin and is usually as large or larger. The real moments on neptunium, and their order, may be quite different, or they may vanish.", "r²SCAN puts the filled 5f levels of neptunium too high and the empty ones too low, so the real gap may be much wider than r²SCAN's, as it was by 1.5 to 2 eV in our tests of three dioxides.", "The ground state's two gaps alone don't show whether spin–orbit coupling has inverted the bands."], "caution": "Some of these results are doubtful; see the notes after them.", "values": {"magnetic_order": "ferromagnetic", "kind_of_order_is_decided_in_this_method": true, "net_moment_μB_per_formula_unit": 15.0, "magnetisation_T": 1.09, "site_moments_μB": {"Np1": 2.6, "Np2": [2.47, 2.07], "Cm": 6.42, "O1": [-0.02, -0.05], "O2": -0.04, "O3": -0.04, "O4": [-0.01, -0.06]}, "with_spin_orbit": {"sizes_of_spin_moments_μB": {"Np": {"from": 1.96, "to": 2.47}, "Cm": 6.23}, "net_spin_moment_μB_per_formula_unit": 14.47}, "without_it_on_the_same_k_points": {"sizes_of_spin_moments_μB": {"Np": {"from": 2.07, "to": 2.6}, "Cm": 6.42}, "net_spin_moment_μB_per_formula_unit": 15.0}, "list_of_orders_from_another_structure_or_filling": [{"order": "parallel spins", "energy_meV_per_magnetic_atom": 0}, {"order": "spins opposed in 1/6 of the Np1–Np2 pairs at 3.80 Å and 1/6 of the Cm–Np2 pairs at 3.81 Å", "energy_meV_per_magnetic_atom": 9.5}, {"order": "Cm opposed to Np (spins opposed in none of the Np1–Np2 pairs at 3.80 Å and all of the Cm–Np2 pairs at 3.81 Å)", "energy_meV_per_magnetic_atom": 16.0}, {"order": "spins opposed in all of the Np1–Np2 pairs at 3.80 Å and none of the Cm–Np2 pairs at 3.81 Å", "energy_meV_per_magnetic_atom": 26}]}, "structure": {"cell": {"a": 3.868, "c": 37.002}, "sites": [["Np", "3a", 0, 0, 0], ["Np", "6c", 0, 0, 0.2501], ["Cm", "3b", 0, 0, 0.5], ["O", "6c", 0, 0, 0.0617], ["O", "6c", 0, 0, 0.1917], ["O", "6c", 0, 0, 0.3125], ["O", "6c", 0, 0, 0.4328]], "relaxed_in": "r²SCAN", "starting_structure": "a guess, made by putting other elements into another crystal's structure, with its cell estimated from like compounds, by learned potentials and a fit to DFT's volumes"}, "ground_state": {"method": "r²SCAN", "program": "dft", "energy_above_hull_meV_per_atom": 15}, "notes_on_the_results": {"notes": ["By their coarse meshes of k-points, the list's energies can be several meV off.", "The runs in the list of orders had another structure, spin state or filling of the orbitals than the ground state, so their energies don't measure the coupling of its spins.", "The crystal lies 15 meV per atom above another structure of this formula, one built by analogy in space group Cmmm.", "This is the lowest state found from 14 collinear starts. The list's distances and energies, per Np or Cm atom, are from rougher runs with fewer k-points, on the structure to which parallel spins first relaxed. With the two compared states relaxed and with the full k-points, the best other state (spins opposed in none of the Np1–Np2 pairs at 3.80 Å and all of Cm–Np2 at 3.81 Å) lies 9.4 meV per Np or Cm atom higher. The list leaves out further states, from +17.7 up.", "Parallel spins gain 23 meV per Np or Cm atom on leaving the crystal's symmetry, under which the electrons share a degenerate level's orbitals equally. That comes from filling some of those orbitals rather than others, together with the distortion, and mostly from the filling if the atoms hardly move.", "A distortion to a lower symmetry strains the crystal by up to 0.9% and shifts atoms by up to 0.07 Å, which is averaged out in the structure that is given. Before that averaging, half of Np2 has 8 O at 2.17 to 2.40 Å and half has 8 O at 2.15 to 2.37 Å; Cm has 8 O at 2.40 to 2.53 Å; Np1 has 8 O at 2.26 to 2.37 Å."]}}